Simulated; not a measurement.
{"formula": "GaSb", "space_group": "F-43m", "property": "relaxed structure and ground state", "method": {"name": "PBE", "program": "dft", "in_general": "The crystal is relaxed with density functional theory in a plane-wave PAW code, using PBE, a GGA functional, with spin. DFT starts from a learned potential's guess (PET-MAD or PET-OMat) where that lies near the starting structure, and from the starting structure too where the guess goes far. A few collinear magnetic orders are tried wherever a moment survives, and the relaxation keeps the starting symmetry unless such an order lowers it. All this is at 0 K, for perfectly ordered crystals, without zero-point energy, spin–orbit coupling, a Hubbard U or long-range dispersion forces."}, "structure": {"cell": {"a": 6.213}, "sites": [["Ga", "4a", 0, 0, 0], ["Sb", "4c", 0.25, 0.25, 0.25]], "relaxed_in": "PBE", "starting_structure": "a calculated one from the Materials Project", "before_relaxation": {"space_group": "F-43m", "cell": {"a": 6.137}, "sites": [["Ga", "4a", 0, 0, 0], ["Sb", "4c", 0.25, 0.25, 0.25]]}}, "values": {"volume_Å3_per_atom": 29.99, "density_g_per_cm3": 5.3, "formation_energy_eV_per_atom": -0.164, "band_gap_eV": 0.0, "magnetic_order": "none"}, "notes_on_the_results": {"notes": ["Relaxed GaSb: space group F-43m, 2 atoms in the primitive cell, 29.99 Å³ per atom, 5.30 g/cm³", "Neighbours: Ga has 4 Sb at 2.69 Å [tetrahedron]. Sb has 4 Ga at 2.69 Å [tetrahedron].", "Formation energy: −0.164 eV per atom, from α-Ga (space group Cmce) and rhombohedral Sb (space group R-3m).", "Magnetism: no moments survive from a start with parallel spins.", "Band gap (PBE): none, or under 0.05 eV, as the valence and conduction bands touch or nearly do. The density of states at the Fermi level, averaged over about 0.1 eV, is under 0.02 per eV per atom."]}, "run_times": {"this_calculation": ["PBE single point, 3 runs (2 atoms): from 2 s (6×6×6 k-mesh, spin-polarised) to 3 s (1,024 k-points, spin-polarised, light settings) on 4 vCPUs (Intel Xeon), summing to 7 s.", "PBE relaxation, 2 runs (2 atoms): 8 s (15×15×15 k-mesh, 2 steps) and 16 s (12×12×12 k-mesh, 5 steps) on 4 vCPUs (Intel Xeon).", "PBE single point with band energies, 3 runs (2 atoms, 9×9×9 k-mesh): from 2 s (bands at 9 k-points) to 8 s (bands at 376 k-points) on 4 vCPUs (Intel Xeon), summing to 14 s.", "Together these used 3.0 vCPU-minutes."]}}